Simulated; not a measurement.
{"property": "adsorption energy", "adsorbate": "ZrCl4", "adsorbate_name": "zirconium tetrachloride", "adsorbate_formula": "Cl4Zr", "surface": "bare tetragonal SrTiO₃(001), TiO₂-ended", "series": ["Adsorption of the compounds MCl4 on bare tetragonal SrTiO₃(001), TiO₂-ended, changing the central atom M", "Adsorption of ZrCl4 on bare TiO₂ and SrTiO₃, changing the form and face"], "definition": "The energy of the slab with one adsorbate, less those of the relaxed clean slab and the free adsorbate, so that a negative one means binding. It has no zero-point, thermal or spin–orbit term.", "method": "Plane-wave PAW DFT, with a dipole correction and Gaussian smearing of 0.01 eV, extrapolated to none. r²SCAN+rVV10 relaxed the slabs at a cutoff of 570 eV with a shifted 2×2 mesh. rev-vdW-DF2, RPBE-D3, HSE06-D3 and ωB97M-V are self-consistent single points on those structures, at 510 eV (570 for ωB97M-V). D3 is the dftd3 library's, with zero damping for RPBE and Becke–Johnson damping for HSE06. The free adsorbate is in a box, at Γ. The DFT code's cutoffs are the middle of a smooth edge, and its single points have its search for lower electronic states. The slab's runs have no spin, and that with the adsorbate was tested for a magnetic state.", "slab": "The slab was cut from the bulk crystal, with 5 planes, of which the lowest 2 are held. Its back is bare and relaxed. Its cell has 24 Ti, 64 O and 16 Sr, and one adsorbate on one side, which is 0.83 per nm².", "search": "The learned potential PET-MAD with D3 and another learned potential proposed poses from 208 starts and 48 further moves. DFT took a few steps in 5 trials, and went on to relax 1. The search was for the whole molecule, and didn't look for its reactions, whose products may lie much lower. Starts were put in contact, so a barrier may lie between the gas and a structure here.", "known_errors": "Against 25 measured energies of small molecules on bare MgO, TiO₂ and ZnO, r²SCAN+rVV10 passed our check. It missed them by 0.12 eV on average (20% of their mean), always binding too strongly, and changes between like cases by 0.08 eV (23%). The other methods' errors in the energies were 9% in rev-vdW-DF2, 17% in RPBE-D3, 24% in HSE06-D3 and 19% in ωB97M-V. None of those adsorbates had Cl or Zr, so this case counts as unchecked. In 76 adsorptions of molecules on silicon and, less often, its oxide and nitride, mostly weak ones, the mean differences from our values corrected to CCSD(T) were 8% (0.05 eV) for r²SCAN+rVV10, 10% for rev-vdW-DF2, 12% for ωB97M-V, 15% for RPBE-D3 and 17% for HSE06-D3. In 70 random cases, two searches that were at least as thorough as this one differed by over 0.05 eV in five (by up to 1.2 eV, or about 50%), and in a sixth only one of them found a minimum with the molecule whole. So a lower structure is missed in a few per cent or more. In 25 cases, 1.3 to 2 times the area moved the energy by 0.02 eV on average (1%), and 0.19 at most. In 27 cases on nine crystalline faces, a slab half as thick again moved it by 0.01 eV on average (1%) and 0.08 at most, but on rutile TiO₂(110) the thickness moved it by up to 0.3 eV (12%).", "notes": ["This slab is the plain cut of the crystal's low-temperature form, and leaves out any reconstruction of the real face.", "Relaxed again without the adsorbate, the slab ended 0.02 eV below its first form in r²SCAN+rVV10, and the energies count from that lower one."], "adsorption_energy_eV": {"r²SCAN+rVV10": -5.4, "rev-vdW-DF2": -4.74, "RPBE-D3": -4.11, "HSE06-D3": -5.91, "ωB97M-V": -5.61}, "agreement": "The 5 functionals agree on the sign. They span 1.80 eV, or 33% of r²SCAN+rVV10's value.", "log10_of_the_desorption_rate_per_s": {"about": "Only an estimate, which takes the binding energy for the barrier. Its prefactor of 1e16 per second is assumed, and could be off by two or three powers of ten. Each 0.1 eV of error in the energy is about another, and r²SCAN+rVV10 mostly binds too strongly, so the true rate is probably higher, and may lie outside the range. A reaction may come first.", "150 °C": {"r²SCAN+rVV10": -48, "range_over_the_functionals": [-54, -33]}, "300 °C": {"r²SCAN+rVV10": -31, "range_over_the_functionals": [-36, -20]}}, "in_r²SCAN+rVV10": {"geometry": {"about": "A bond here is a distance within 0.4 Å of the sum of two covalent radii, or 0.3 Å with H.", "binding": "Its Zr is bonded to 4 O and 1 Sr of the surface; 4 of its Cl are each bonded to 1 Ti of the surface.", "bonds_to_the_surface": {"adsorbate Zr (which had bonds to 4 Cl) to surface Sr (which had bonds to 12 O)": {"ang": [3.18], "bond_index_ICOBI": [0.01]}, "adsorbate Zr (which had bonds to 4 Cl) to surface O (which had bonds to 2 Sr and 2 Ti)": {"ang": [2.12, 2.13, 2.13, 2.13], "bond_index_ICOBI": [0.62, 0.61, 0.61, 0.6]}, "adsorbate Cl (which had bonds to 1 Zr) to surface Ti (which had bonds to 5 O)": {"ang": [2.39, 2.39, 2.39, 2.39], "bond_index_ICOBI": [0.57, 0.57, 0.57, 0.57]}}, "height_of_its_lowest_Zr_over_the_outermost_O_and_Ti_ang": 1.17, "its_most_changed_bonds_free_and_adsorbed_ang": {"Zr–Cl": [[2.323, 2.732], [2.323, 2.732], [2.324, 2.732], [2.323, 2.731]]}, "largest_move_in_the_slab_but_for_H_ang": {"Ti": 0.29}, "shortest_distance_to_its_periodic_images_ang": 6.17}, "parts_of_the_energy_eV": {"straining_the_slab": 3.62, "straining_the_adsorbate": 5.94, "between_its_periodic_images_without_the_slab": 0.06, "joining_the_two_in_those_shapes": -15.02}, "rVV10's_term_within_the_whole_eV": -0.72, "bader_charges_e": {"net_on_the_adsorbate's_atoms": -0.06, "at_its_closest_bonds_before_and_after": {"surface Sr (which had bonds to 12 O)": [1.62, 1.6], "adsorbate Zr (which had bonds to 4 Cl)": [2.35, 2.52], "surface O (which had bonds to 2 Sr and 2 Ti)": [-1.25, -1.3], "adsorbate Cl (which had bonds to 1 Zr)": [-0.59, -0.64]}}, "dipole_of_the_free_adsorbate_debye": 0.01, "shift_of_the_vacuum_level_on_adsorption_eV": 1.24, "vibrations": {"about": "Harmonic and unscaled. The slab is fixed but for atoms bonded to the adsorbate (unless 6.5 or more times as heavy as their partner), so some modes are partly the slab's. The zero-point change is with all of it fixed. The adsorbed list has only modes with over 12% of their kinetic energy on the adsorbate, so it may lack the Sr–Zr and Zr–O stretching against the surface, in which mostly the slab's lighter atom moves. Modes against the surface are rough, and those under 100 cm⁻¹ aren't listed.", "free_per_cm": [425, 423, 422, 373, 105, 104, 104], "adsorbed_per_cm": [476, 354, 341, 339, 298, 296, 295, 218, 205, 191, 190, 185, 177, 177, 166, 149, 148, 131, 125, 125, 121, 102, 102], "change_of_zero_point_energy_on_adsorption_eV": 0.05}, "structure": {"about": "In Å, from the slab's nearest atom, with z along the outward normal.", "cell_ang": [[11.005, 0.0, 0.0], [0.0, 11.005, 0.0], [0.0, 0.0, 29.0]], "adsorbate": ["Zr -1.25 1.26 1.16", "Cl -1.24 3.68 2.43", "Cl 1.17 1.25 2.43", "Cl -1.26 -1.16 2.43", "Cl -3.67 1.29 2.43"], "nearest_atoms_of_the_slab": ["O 0.00 0.00 0.00", "O -2.49 2.53 -0.01", "O 0.02 2.52 0.00", "O -2.53 0.01 0.00", "Ti -1.27 4.16 0.10", "Ti -4.17 1.23 0.10", "Ti 1.66 1.25 0.09", "Ti -1.24 -1.67 0.09", "Sr -1.25 1.23 -2.02", "O 0.13 5.39 -0.03", "O 2.87 -0.15 -0.03", "O -5.38 2.66 -0.04", "O -5.38 -0.12 -0.02", "O -2.63 -2.88 -0.04", "O -2.65 5.38 -0.03", "O 0.15 -2.86 -0.03", "O 2.88 2.64 -0.04"]}}, "orbital_levels_from_the_vacuum_eV": {"about": "A thin slab's edges differ from a thick crystal's, and may be those of either face. An empty level within 1.2 eV of the vacuum is left out.", "r²SCAN+rVV10": {"free_adsorbate": {"highest_filled": -8.67, "lowest_empty": -3.37}, "clean_slab_on_the_mesh": {"highest_filled": -5.65, "lowest_empty": -3.75}, "with_the_adsorbate_on_the_mesh": {"highest_filled": -6.89, "lowest_empty": -5.07, "shares_of_those_on_the_adsorbate": [0.0, 0.01]}}, "HSE06": {"free_adsorbate": {"highest_filled": -9.3, "lowest_empty": -3.11}, "clean_slab_on_the_mesh": {"highest_filled": -6.31, "lowest_empty": -3.27}, "with_the_adsorbate_on_the_mesh": {"highest_filled": -7.6, "lowest_empty": -4.63, "shares_of_those_on_the_adsorbate": [0.0, 0.01]}}}, "runs_below": "They are those on the slab with its adsorbate, and any that ran out of memory. The references' had like inputs, and are left out with their warnings. The first steps were stopped after six on purpose, which the DFT code can call a failure.", "run_times": ["relaxations with a learned potential, and not DFT (109 atoms): 19 s on one shared H100.", "search for poses with the learned potential PET-MAD-S 1.6.0 and D3 (109 atoms): 1,441 s on 16 vCPUs (AMD EPYC).", "r²SCAN+rVV10 first steps from several poses in the DFT code, 2 runs (109 atoms): 195 to 674 s each on 8 vCPUs (AMD EPYC).", "r²SCAN+rVV10 relaxation (109 atoms): 235 s on 8 vCPUs (AMD EPYC).", "r²SCAN+rVV10 forces at displaced structures, for vibrations, in the DFT code (109 atoms): 10,762 s on 8 vCPUs (Intel Xeon).", "r²SCAN+rVV10 single point (109 atoms): 968 s on 16 vCPUs (Intel Xeon).", "rev-vdW-DF2 and RPBE single points (109 atoms): 277 s on 8 vCPUs (Intel Xeon).", "HSE06 single point (109 atoms): 1,049 s on 16 vCPUs (Intel Xeon).", "ωB97M-V single point (109 atoms): 3,323 s on 16 vCPUs (AMD EPYC).", "run in the DFT code that needed more memory, 2 runs: 1,418 to 1,443 s each on 8 vCPUs (Intel Xeon)."]}